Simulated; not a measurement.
{"formula": "CuAsSe", "space_group": "Pbcn", "property": "Bader charges", "method": {"name": "r²SCAN, with Bader's analysis of the density", "program": "our DFT code", "known_error": "In our tests on over 100 crystals, our DFT code's and VASP's mean charges of an element differed by 0.01 e in the median, and by about 0.3 e at most, in perchlorates, where our DFT code's match a calculation with all the electrons."}, "notes": ["A Bader charge is not an oxidation state: in a salt it's usually smaller, and in an alloy it also counts how the atoms share the space.", "Our own script averages the atoms' charges, and gives any maximum of the density on a bond between two like atoms of a non-metal or metalloid to those atoms.", "The remaining notes are on the crystal's structure and ground state.", "r²SCAN puts Cu's and Ag's filled d levels too high, so such a compound's gap is typically 0.6 to 1.1 eV too narrow, and can close."], "structure": {"cell": {"a": 11.785, "b": 6.786, "c": 19.265}, "sites": [["Cu", "8d", 0.1674, 0.1843, 0.1396], ["Cu", "8d", 0.1684, 0.4759, 0.3056], ["Cu", "8d", 0.1699, 0.1426, 0.4714], ["As", "8d", 0.015, 0.0024, 0.684], ["As", "8d", 0.016, 0.3511, 0.8539], ["As", "8d", 0.0167, 0.3225, 0.5169], ["Se", "8d", 0.1656, 0.1434, 0.3471], ["Se", "8d", 0.1661, 0.4819, 0.6814], ["Se", "8d", 0.1665, 0.1874, 0.0152]], "relaxed_in": "r²SCAN", "starting_structure": "a measured one from the Crystallography Open Database"}, "values": {"mean_charges_e": {"Cu": 0.38, "As": 0.14, "Se": -0.52}, "mean_basin_volumes_Å3": {"Cu": 15.2, "As": 22.6, "Se": 26.4}}, "ground_state": {"method": "r²SCAN", "program": "our DFT code", "energy_above_hull_meV_per_atom": 0, "magnetic_order": "none"}, "run_times": {"this_property": ["Our DFT code, r²SCAN single point with Bader charges (72 atoms, 60 k-points): 5.5 min on 16 vCPUs (AMD EPYC)."]}}